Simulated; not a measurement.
{"formula": "C28H20N4O10", "space_group": "P-1", "property": "effective masses", "method": {"name": "r²SCAN+rVV10 without spin–orbit coupling or phonons, as the bare bands' conductivity masses, averaged over each edge's carriers at 300 K", "program": "The DFT code and BoltzTraP2 26.3.1"}, "notes": ["A carrier's mass is the harmonic mean over directions.", "The distance to the next band is the least at one k-point, among the states within 0.1 eV of the edge.", "A density-of-states mass gives the effective density of states at 300 K, and can lie under the conductivity mass where a band isn't parabolic.", "Values are capped at 50 mₑ. A heavier mass is only rough, and the interpolation's noise can make it far too light.", "Coordinates of k are in the reciprocal axes of the conventional cell."], "caution": "The crystal's structure or ground state is in some doubt; see the notes after the results.", "structure": {"cell": {"a": 8.058, "b": 8.79, "c": 9.142, "alpha": 110.48, "beta": 104.57, "gamma": 96.54}, "sites": [["C", "2i", 0.0171, 0.2496, 0.0741], ["C", "2i", 0.034, 0.4459, 0.9431], ["C", "2i", 0.0498, 0.6436, 0.8134], ["C", "2i", 0.0573, 0.2928, 0.9531], ["C", "2i", 0.0748, 0.4934, 0.8218], ["C", "2i", 0.1244, 0.1787, 0.8336], ["C", "2i", 0.1343, 0.3769, 0.6977], ["C", "2i", 0.273, 0.8345, 0.4535], ["C", "2i", 0.3097, 0.9265, 0.3609], ["C", "2i", 0.3102, 0.6798, 0.4229], ["C", "2i", 0.384, 0.6132, 0.2975], ["C", "2i", 0.3854, 0.8576, 0.234], ["C", "2i", 0.4209, 0.7022, 0.2045], ["C", "2i", 0.4212, 0.9526, 0.1342], ["H", "2i", 0.0379, 0.133, 0.0822], ["H", "2i", 0.0792, 0.6763, 0.7175], ["H", "2i", 0.2294, 0.1316, 0.4864], ["H", "2i", 0.2173, 0.8895, 0.5511], ["H", "2i", 0.2826, 0.6082, 0.4926], ["H", "2i", 0.3156, 0.1525, 0.34], ["H", "2i", 0.3018, 0.9827, 0.0728], ["H", "2i", 0.4749, 0.6463, 0.1064], ["H", "2i", 0.4739, 0.8806, 0.0402], ["H", "2i", 0.5153, 0.0717, 0.2104], ["O", "2i", 0.1495, 0.0449, 0.8274], ["O", "2i", 0.1593, 0.2292, 0.7145], ["O", "2i", 0.1607, 0.3945, 0.5804], ["O", "2i", 0.3744, 0.3703, 0.3371], ["O", "2i", 0.4823, 0.3925, 0.1484], ["N", "2i", 0.2698, 0.0761, 0.3889], ["N", "2i", 0.4165, 0.4509, 0.2597]], "relaxed_in": "r²SCAN+rVV10", "starting_structure": "a measured one from the Crystallography Open Database"}, "values": {"electron_mass_mₑ": 13, "electron_masses_by_direction_mₑ": {"at 2° from c": 4.8, "at 14° from the normal to the ac plane": "over 50", "normal to the bc plane": "over 50"}, "electron_density_of_states_mass_mₑ": 9.8, "effective_density_of_conduction_states_at_300_K_per_cm3": 7.8e+20, "conduction_bottom_at": "zone-boundary point k = (0.5, −0.5, 0)", "distance_to_the_next_conduction_band_eV": 0.95, "hole_mass_mₑ": 20, "hole_masses_by_direction_mₑ": {"at 6° from b": 9.6, "at 21° from the normal to the ab plane": 26, "at 17° from [10−1]": "over 50"}, "hole_density_of_states_mass_mₑ": 14, "effective_density_of_valence_states_at_300_K_per_cm3": 1.3e+21, "valence_top_at": "near k = (0.27, 0.18, 0.27)", "distance_to_the_next_valence_band_eV": 0.04}, "ground_state": {"method": "r²SCAN+rVV10", "program": "dft", "energy_above_hull_meV_per_atom": 302, "magnetic_order": "none"}, "notes_on_the_results": {"notes": ["Electrons, whose edge lies at the zone-boundary point k = (0.5, −0.5, 0): 4.80 mₑ at 2° from c, 92 at 14° from the normal to the ac plane and 170 normal to the bc plane, with a harmonic mean of 13.3. Their density-of-states mass, with all bands and valleys, is 9.85 mₑ. At the edge's own wavevector, the next band lies 1.24 eV higher. Among the states within 0.1 eV of the edge, that vertical distance falls to about 0.95 eV.", "Holes, whose edge lies at a point near k = (0.27, 0.18, 0.27): 9.63 mₑ at 6° from b, 26.2 at 21° from the normal to the ab plane and 160 at 17° from [10−1], with a harmonic mean of 20.3. Their density-of-states mass, with all bands and valleys, is 14.1 mₑ. At the edge's own wavevector, the next band lies 0.17 eV lower. Among the states within 0.1 eV of the edge, that vertical distance falls to about 0.04 eV.", "The remaining notes are on the crystal's structure and ground state.", "In our tests on crystals of molecules, so narrow a gap in r²SCAN+rVV10 was typically 25 to 40% narrower than HSE06's, which may itself be too narrow."], "on_the_method": {"known_error": "We have no test on crystals of molecules or on bands as narrow as its electrons' and holes', whose masses depend strongly on the functional, and whose real carriers often hop as small polarons."}}, "run_times": {"this_property": ["r²SCAN+rVV10 single point with band energies, 6 runs (62 atoms, 3×3×3 k-mesh): from 9 s (bands at 1 k-point) to 2.9 min (bands at 320 k-points) on 16 vCPUs, summing to 5.8 min.", "BoltzTraP2, band interpolation and Boltzmann transport (62 atoms, 3 bands, 468 irreducible k-points): 4 s on 4 vCPUs (Intel Xeon).", "Together these used 93 vCPU-minutes."]}}